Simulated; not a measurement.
{"formula": "Sr2AgP", "space_group": "R-3m", "property": "effective masses", "method": {"name": "r²SCAN+rVV10 without spin–orbit coupling or phonons, as the bare bands' conductivity masses, averaged over each edge's carriers at 300 K", "program": "The DFT code and BoltzTraP2 26.3.1", "known_error": "We have no test on bands as narrow as its holes', whose masses depend strongly on the functional, and whose real carriers often hop as small polarons, while in our tests the electrons' masses of 12 semiconductors were 8% off HSE06's."}, "notes": ["A carrier's mass is the harmonic mean over directions.", "The distance to the next band is the least at one k-point, among the states within 0.1 eV of the edge.", "Coordinates of k are in the reciprocal axes of the conventional cell."], "caution": "Some of these results are doubtful; see the notes after them.", "structure": {"cell": {"a": 4.49, "c": 22.198}, "sites": [["Sr", "6c", 0, 0, 0.2356], ["Ag", "3a", 0, 0, 0], ["P", "3b", 0, 0, 0.5]], "relaxed_in": "r²SCAN+rVV10", "starting_structure": "a calculated one from the Alexandria database"}, "values": {"electron_mass_mₑ": 0.29, "electron_masses_by_direction_mₑ": {"in the ab plane": 0.27, "along c": 0.34}, "electron_density_of_states_mass_mₑ": 0.68, "effective_density_of_conduction_states_at_300_K_per_cm3": 1.4e+19, "conduction_bottom_at": "zone-boundary point k = (0.5, 0, 0.5)", "distance_to_the_next_conduction_band_eV": 1.14, "hole_mass_mₑ": 5.2, "hole_masses_by_direction_mₑ": {"in the ab plane": 4.7, "along c": 6.3}, "hole_density_of_states_mass_mₑ": 15, "effective_density_of_valence_states_at_300_K_per_cm3": 1.4e+21, "valence_top_at": "near k = (0.13, 0.13, 1.5)", "distance_to_the_next_valence_band_eV": 0.0}, "ground_state": {"method": "r²SCAN+rVV10", "program": "dft", "energy_above_hull_meV_per_atom": 147, "magnetic_order": "none"}, "notes_on_the_results": {"notes": ["The valence band comes within 0.02 eV of its top at the zone-boundary point k = (0, 0, 1.5) too.", "HSE06 puts the valence top near k = (0, 0.17, 1.33), so the holes' masses may differ from these.", "The remaining notes are on the crystal's structure and ground state.", "At its size, the gap in r²SCAN+rVV10 is typically 20 to 40% too narrow, by our tests, and can be under half the real one."]}, "run_times": {"this_property": ["r²SCAN+rVV10 single point with band energies, 4 runs (4 atoms, 196 k-points): from 6 s (bands at 1 k-point) to 14 s (bands at 256 k-points) on 4 vCPUs (AMD EPYC), summing to 39 s.", "r²SCAN+rVV10 single point with band energies, 3 runs (4 atoms, 196 k-points): from 6 s (bands at 289 k-points) to 8 s (bands at 320 k-points) on 16 vCPUs (AMD EPYC), summing to 21 s.", "BoltzTraP2, band interpolation and Boltzmann transport (4 atoms, 4 bands, 819 irreducible k-points): 33 s on 4 vCPUs (Intel Xeon).", "Together these used 10 vCPU-minutes."]}}